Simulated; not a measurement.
{"material": "amorphous MgAl₂O₄", "defect": "Zr in place of Al", "method": "These results are calculated by density functional theory, in the hybrid HSE06 unless a key names another functional. The film is modelled by 6 periodic cells, with no surface, which were chosen from 8 for a low energy and a wide gap. First the learned potential PET-MAD-S 1.6 quenched them from the melt at about 60 K/ps, with springs to keep hot anions from pairing. r²SCAN then aged each by keeping whichever of over 100 local disturbances lowered it, and r²SCAN+rVV10 relaxed it to zero stress. Plain r²SCAN then relaxed its atoms once more. Each site is a random Al atom of a cell. The film only relaxes about the defect, and isn't melted or annealed with it, so an impurity that was there during growth may be bonded otherwise. Our plane-wave PAW DFT code relaxed each charge at fixed volume and spin, first in r²SCAN (500 eV) from distorted starts and from the neighbouring charges' structures, and then in HSE06 (450 eV) from the best of those, at the k-point (¼, ¼, ¼), with Γ too for the band edges. Spin–orbit coupling and zero-point motion are left out. Charged cells have Kumagai and Oba's correction, and vertical levels that of Gake et al., both in our own code, with the film's dielectric constants from perturbation theory in r²SCAN, at Γ in one to three of its cells.", "known_error": "In our tests, mostly on vacancies, H and main-group guests in oxides and nitrides, a site's thermodynamic level in HSE06 moved by 0.05 eV in VASP at the same structures (root mean square), by 0.2 in a cell four times as large, and by 0.2 with 60% more starts, which moved a mean of six sites by 0.1. Most hardly moved, and a few by 1 eV or more. Those starts moved HSE06's vertical levels by 0.4 eV, and formation energies in both HSE06 and r²SCAN by 0.2, apart from two sites in Si₃N₄. Where we compared them, HSE06's gaps of such cells lay from about 1.5 eV under measured ones (SiO₂ and AlN) to about 1 over (Nb₂O₅), so whether a level near an edge is in a real film's gap isn't settled.", "check_against_measurements": "In HSE06, eleven vertical levels in amorphous oxides were 0.9 eV from measured absorption, photoemission and detrapping energies (root mean square), which misses our bar of 0.6, though an absorption also has the attraction that these leave out. The error in a change was 1.2 eV, against 2.1 for predicting none. HSE06's thermodynamic levels in two silicate glasses failed against redox potentials in melts: under 80% of pairs were in order, and changes were worse than predicting none. A melt compensates each charge and these cells don't, and the errors follow the defect's charge, by about 1 eV for each unit.", "definitions": "A level is the Fermi level at which two relaxed charges are equal in energy, whatever barrier lies between them. A vertical level keeps the atoms of its first charge, and has no attraction between electron and hole. Each method's edges are its own highest filled and lowest empty levels of the same cell with nothing added. They can be tail states, and they and the film's own traps can lie on the miscoordinated atoms that a fast quench leaves. U is the level at which a charge gains an electron less that at which it loses one. It is given only at sites where every carrier is on or beside the defect, and the spin on the Zr changes in both steps with no bond between anions made or broken, so its mean needn't be the difference of the mean levels. A carrier counts as spread if under about half of it lies in a sphere of 15 atoms' volume. So small a cell can't hold a shallow, hydrogen-like state. A state with no unpaired electron is spin-restricted. Each method has its own state of each charge, which is the lowest that it found, except that one with a spread carrier has to be 0.7 eV lower to count, and one with a carrier trapped elsewhere 0.5 eV. Charges that weren't tried can be lower, as the film itself can trap further carriers. A bond is any contact within 0.45 Å of the covalent radii's sum that no third atom bridges at over 80°. Formation energies have the Fermi level at the method's own valence edge, and exchange atoms with ω-Zr and fcc Al. They leave out what the glass itself gained, where undoing the defect shows a gain. If the Zr held all the change, its formal valence would be the charge plus 3. An atom's spin or share is that in its Voronoi cell.", "charges_tried": ["+1", "0", "−1"], "site": "5 of 6", "place_angstrom": [6.26, 0.18, 3.02], "bonds_of_the_Al_that_was_there_in_r2scan": "O at 1.74, O at 1.78, O at 1.79, O at 1.86 Å", "the_host_cells_atoms_by_number_of_bonds_in_r2scan": {"Al": {"4": 20, "5": 8, "6": 2}, "Mg": {"4": 2, "5": 10, "6": 3}, "O": {"2": 1, "3": 31, "4": 27, "5": 1}}, "structure_before_relaxing_made_from_the_r2scan_host": {"lattice_angstrom": [[10.273, 0.013, -0.194], [0.013, 10.474, -0.125], [-0.193, -0.126, 10.671]], "positions_angstrom": {"Al1": [0.0, 4.63, 5.77], "Al2": [-0.74, 8.29, 9.81], "Al3": [2.14, 2.19, 1.51], "Al4": [10.37, 5.87, 7.88], "Al5": [6.32, 7.61, 3.11], "Al6": [8.72, 0.2, 7.76], "Al7": [4.37, 4.16, 2.86], "Al8": [6.76, 8.3, 8.39], "Al9": [1.55, 3.83, 8.98], "Al10": [5.76, 2.62, 5.35], "Al11": [2.84, 1.79, 7.32], "Al12": [0.47, 4.34, 3.22], "Al13": [10.03, 9.59, 5.13], "Al14": [5.67, 7.75, 0.19], "Al15": [7.42, 4.69, 3.81], "Al16": [0.39, 2.0, 6.72], "Al17": [4.22, 7.07, 7.0], "Al18": [1.99, 5.23, 0.73], "Al19": [8.89, 7.08, 4.88], "Al20": [1.87, 9.85, 3.3], "Al21": [3.37, 7.09, 2.07], "Al22": [8.21, 9.26, 1.19], "Al23": [4.04, 2.25, 9.88], "Al24": [7.39, 5.6, 9.56], "Al25": [3.21, 9.49, 5.88], "Al26": [6.65, 3.67, 0.79], "Al27": [2.37, 7.4, 9.91], "Al28": [8.36, 1.2, 10.35], "Al29": [5.61, 0.79, 7.33], "Mg30": [6.28, 5.41, 6.61], "Mg31": [3.41, 10.07, 0.82], "Mg32": [1.05, 0.64, 9.88], "Mg33": [7.96, 3.09, 7.39], "Mg34": [3.9, 9.6, 8.66], "Mg35": [5.98, 0.21, 10.63], "Mg36": [9.9, 3.89, 0.16], "Mg37": [1.71, 7.2, 4.77], "Mg38": [6.58, 9.02, 5.76], "Mg39": [1.33, 8.95, 7.93], "Mg40": [2.93, 4.34, 5.94], "Mg41": [3.59, 1.8, 4.21], "Mg42": [4.37, 4.91, 9.1], "Mg43": [9.98, 1.05, 2.37], "Mg44": [0.39, 7.25, 2.09], "O45": [5.7, 1.5, 4.0], "O46": [10.15, 7.26, 3.76], "O47": [1.33, 4.84, 7.26], "O48": [9.46, 6.09, 6.3], "O49": [1.82, 7.02, 0.8], "O50": [4.99, 0.96, 9.04], "O51": [2.54, 5.44, 9.72], "O52": [7.84, 9.97, 10.31], "O53": [6.24, 9.16, 3.88], "O54": [4.87, 9.74, 6.64], "O55": [8.09, 7.31, 9.12], "O56": [8.47, 1.66, 8.68], "O57": [9.7, 8.46, 0.71], "O58": [0.56, 7.33, 8.94], "O59": [0.38, 5.21, 1.72], "O60": [7.21, 9.8, 7.57], "O61": [4.3, 3.75, 4.61], "O62": [-0.16, 4.63, 9.3], "O63": [9.19, 4.47, 3.9], "O64": [2.23, 8.13, 3.03], "O65": [3.18, 5.26, 2.06], "O66": [3.04, 1.4, 0.02], "O67": [9.75, 0.51, 6.35], "O68": [9.53, 3.25, 6.27], "O69": [-0.35, 9.75, 8.82], "O70": [7.2, 2.04, 0.5], "O71": [3.58, 2.65, 2.39], "O72": [1.2, 8.77, 5.97], "O73": [5.58, 8.85, 9.58], "O74": [4.86, 6.79, 2.92], "O75": [3.26, 3.12, 8.54], "O76": [2.59, 0.02, 7.49], "O77": [5.27, 10.39, 1.46], "O78": [1.7, 3.54, 0.2], "O79": [7.38, 6.5, 4.08], "O80": [0.81, 2.7, 2.74], "O81": [6.86, 1.73, 6.55], "O82": [6.26, 4.2, 2.49], "O83": [1.39, 5.01, 4.65], "O84": [1.92, 0.38, 2.01], "O85": [6.06, 7.38, 7.02], "O86": [0.24, 10.21, 3.8], "O87": [3.47, 7.71, 5.59], "O88": [10.11, 1.62, 0.37], "O89": [4.01, 7.94, 0.6], "O90": [4.95, 3.56, 10.54], "O91": [1.08, 2.06, 8.36], "O92": [7.18, 4.68, 8.12], "O93": [6.96, 7.98, 1.43], "O94": [2.16, 9.3, 9.86], "O95": [4.42, 1.91, 6.47], "O96": [6.82, 4.07, 5.32], "O97": [4.34, 5.33, 7.08], "O98": [3.04, -0.04, 4.55], "O99": [5.75, 6.18, 9.93], "O100": [3.27, 7.72, 8.31], "O101": [1.92, 2.39, 5.91], "O102": [8.03, 0.1, 2.45], "O103": [8.56, 8.67, 5.49], "O104": [8.01, 4.65, 0.22], "Zr105": [6.26, 0.18, 3.02]}}, "gap_in_hse06_ev": 5.15, "gap_in_r2scan_ev": 4.05, "levels": [{"charges": "+1/0", "above_valence_edge_in_hse06_ev": 5.38, "below_conduction_edge_in_hse06_ev": -0.24, "above_valence_edge_in_r2scan_ev": 4.34, "notes_on_hse06": ["Here it lies above the conduction edge, so charge 0 is at best metastable.", "Here the spin changes on the atoms beside the Zr, and hardly on the Zr itself."]}, {"charges": "0/−1", "above_valence_edge_in_hse06_ev": 3.64, "below_conduction_edge_in_hse06_ev": 1.51, "above_valence_edge_in_r2scan_ev": 2.89, "notes_on_hse06": ["Here the spin changes on the atoms beside the Zr, and hardly on the Zr itself."]}, {"charges": "+1/−1", "above_valence_edge_in_hse06_ev": 4.51, "below_conduction_edge_in_hse06_ev": 0.63, "above_valence_edge_in_r2scan_ev": 3.62}], "vertical_levels": [{"from_charge": "0", "to_charge": "+1", "above_valence_edge_in_hse06_ev": 1.13, "below_conduction_edge_in_hse06_ev": 4.01}, {"from_charge": "0", "to_charge": "−1", "above_valence_edge_in_hse06_ev": 5.0, "below_conduction_edge_in_hse06_ev": 0.14}, {"from_charge": "−1", "to_charge": "0", "above_valence_edge_in_hse06_ev": 2.28, "below_conduction_edge_in_hse06_ev": 2.86}], "states_in_hse06": [{"charge": "+1", "unpaired_electrons": 0, "lowest_of_the_charges_tried_at_fermi_levels": "below 4.51 eV", "formation_energy_in_r2scan_ev": -3.22, "correction_included_in_hse06_ev": 0.43, "bonds_of_the_added_Zr": "O at 1.89, O at 1.94, O at 2.01, O at 2.05 Å", "other_minima": [{"uncorrected_energy_over_this_in_hse06_ev": 0.08, "unpaired_electrons": 0}], "unpaired_electrons_tried_in_either_method": [0], "starts": {"HSE06": 2, "r²SCAN": 9}, "largest_force_ev_per_angstrom": 0.021, "relaxed_positions_of_atoms_that_moved_over_0.15_angstrom": {"Al5": [6.47, 7.66, 3.02], "Al10": [5.64, 2.78, 5.44], "Al14": [5.62, 7.72, 0.41], "Al21": [3.36, 7.16, 1.91], "Al22": [8.4, 9.31, 1.09], "Mg31": [3.28, 10.04, 0.71], "Mg35": [5.97, 0.13, 10.48], "Mg41": [3.27, 1.94, 4.37], "Mg43": [10.14, 1.06, 2.35], "O45": [5.76, 1.72, 4.04], "O57": [9.84, 8.48, 0.63], "O70": [7.1, 1.97, 0.64], "O74": [5.09, 7.07, 2.24], "O77": [5.16, 10.38, 1.3], "O81": [6.73, 1.85, 6.61], "O89": [3.88, 8.04, 0.4], "O93": [7.14, 8.16, 1.43], "O102": [8.29, 0.14, 2.38], "Zr105": [6.33, 0.32, 2.91]}}, {"charge": "0", "unpaired_electrons": 1, "carriers": "on or beside the defect", "formation_energy_in_r2scan_ev": 1.12, "bonds_of_the_added_Zr": "O at 1.89, O at 1.99, O at 2.02, O at 2.14, O at 2.68, Al at 3.20 Å", "atoms_with_most_spin": [{"atom": "Al22", "spin": 0.48, "from_the_added_atom_angstrom": 3.2, "bonds": "O at 1.72, O at 1.74, O at 1.75, Zr at 3.20 Å"}, {"atom": "Zr105", "spin": 0.12}], "other_minima": [{"uncorrected_energy_over_this_in_hse06_ev": -0.45, "unpaired_electrons": 1, "carriers": "some trapped elsewhere in the film"}], "unpaired_electrons_tried_in_either_method": [1], "starts": {"HSE06": 2, "r²SCAN": 10}, "largest_force_ev_per_angstrom": 0.043, "relaxed_positions_of_atoms_that_moved_over_0.15_angstrom": {"Al5": [6.51, 7.76, 3.12], "Al10": [5.57, 2.7, 5.5], "Al14": [5.66, 7.67, 0.46], "Al15": [7.66, 3.64, 3.75], "Al22": [8.43, 9.18, 1.14], "Mg30": [6.41, 5.52, 6.37], "Mg35": [6.02, 0.08, 10.49], "Mg41": [3.29, 1.9, 4.29], "Mg43": [9.89, 1.37, 2.57], "O45": [5.4, 1.59, 4.15], "O53": [6.53, 9.39, 3.81], "O57": [9.86, 8.39, 0.6], "O65": [3.34, 5.33, 2.12], "O70": [7.11, 1.89, 0.62], "O74": [5.08, 7.21, 2.37], "O79": [7.17, 6.82, 4.48], "O80": [1.03, 2.72, 2.87], "O82": [6.26, 4.01, 2.49], "O88": [10.06, 1.77, 0.46], "O89": [3.92, 8.04, 0.43], "O93": [7.21, 7.98, 1.45], "O99": [5.78, 6.14, 10.08], "O102": [8.08, 1.99, 3.22], "O103": [8.66, 8.74, 5.63], "O104": [8.03, 4.51, 0.14], "Zr105": [6.46, 0.65, 2.89]}}, {"charge": "−1", "unpaired_electrons": 0, "carriers": "on or beside the defect", "lowest_of_the_charges_tried_at_fermi_levels": "above 4.51 eV", "formation_energy_in_r2scan_ev": 4.02, "correction_included_in_hse06_ev": -0.03, "bonds_of_the_added_Zr": "O at 1.93, O at 1.99, O at 2.02, O at 2.15, O at 2.73, Al at 3.01 Å", "unpaired_electrons_tried_in_either_method": [0, 2], "starts": {"HSE06": 1, "r²SCAN": 19}, "largest_force_ev_per_angstrom": 0.043, "relaxed_positions_of_atoms_that_moved_over_0.15_angstrom": {"Al5": [6.52, 7.78, 3.09], "Al10": [5.59, 2.7, 5.5], "Al14": [5.67, 7.68, 0.46], "Al15": [7.63, 3.68, 3.75], "Al22": [8.45, 9.33, 1.22], "Mg30": [6.4, 5.52, 6.4], "Mg35": [6.06, 0.06, 10.47], "Mg41": [3.37, 1.87, 4.3], "Mg43": [9.76, 1.25, 2.56], "O45": [5.45, 1.62, 4.13], "O52": [7.97, 9.9, 10.21], "O53": [6.45, 9.38, 3.83], "O57": [9.84, 8.41, 0.63], "O65": [3.34, 5.34, 2.12], "O70": [7.18, 1.88, 0.55], "O74": [5.1, 7.19, 2.36], "O77": [5.28, 10.5, 1.32], "O79": [7.18, 6.85, 4.45], "O82": [6.24, 4.01, 2.47], "O89": [3.93, 8.05, 0.44], "O93": [7.21, 8.03, 1.42], "O99": [5.77, 6.14, 10.08], "O102": [8.06, 2.06, 3.23], "O103": [8.66, 8.75, 5.62], "Zr105": [6.52, 0.61, 2.87]}}]}